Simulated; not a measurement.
{"property": "core-level binding energies and their shifts (XPS)", "surface": "Ru(0001), with a full layer of H in fcc hollows", "species": "Hf(NMe2)4 (tetrakis(dimethylamido)hafnium), adsorbed whole. No atom of it is within bonding distance of the surface, and it has no ordinary hydrogen bond.", "structure_from": "r²SCAN+rVV10 in our DFT code relaxed it, after a search with a learned potential. It's the lowest structure found in which the adsorbate stays whole, but the search also met a lower product of a reaction. In that functional it lies at -1.17 eV from the clean slab and the free adsorbate.", "series": ["Core levels after adsorption of compounds of Hf on Ru(0001), with a full layer of H in fcc hollows, changing the ligands", "Core levels after adsorption of the compounds M(NMe2)4 on Ru(0001), with a full layer of H in fcc hollows, changing the central atom M", "Core levels after adsorption of Hf(NMe2)4 on Ru(0001), changing how the surface is ended"], "slab": "The slab was cut from the bulk crystal, with 4 atomic layers. The lowest 2 are held at the bulk's places. Here its cell has 64 Ru, 40 H, Hf, 8 C and 4 N in all, on 1.01 nm², which makes 0.99 of the added species per nm².", "definition": "A binding energy is the energy that takes one electron out of that atom's core shell, with the other electrons relaxed and the nuclei held, as in the main line of an X-ray photoelectron spectrum (XPS). It counts from the Fermi level. For a shift from a gas, the clean face's work function is added. A shift is this line less the other, so that a positive one is a higher binding energy. Its initial-state part is the change in the depth of the shell's Kohn–Sham level without a hole, and its final-state part is the rest, which is negative where the hole is better screened. Satellites, multiplets and vibrations are left out.", "method": "Plane-wave PAW DFT in VASP 6.6.1, in r²SCAN, RPBE and PBEsol, all on that one structure, with a cutoff of 450 eV, real-space projectors, Gaussian smearing of 0.15 eV, a shifted 3×3 mesh, and the Coulomb kernel cut off across the vacuum. The PAW files are Ru, H, Hf_sv_GW, C and N_GW. Each energy is the difference of two self-consistent total energies, with and without the hole (ΔSCF). The hole is spherical and has no spin, and the rest of the core is frozen. The runs have no spin. The electron goes to the Fermi level. Our own classical correction, for a charge and its mirror image with the calculated dipole, takes out the repulsion of the hole's periodic images. Charges are Bader's, from critic2, and count the hole's own. They're only a rough guide to a shift, since a hole makes its atom's basin swell, and the border between two atoms of one element moves easily. So a species' gain of Bader electrons overstates what the hole draws from the slab, most of all where its atom is bonded to the surface. A bond here is a distance within about 0.4 Å of the sum of two covalent radii.", "scale": "The calculation gives only differences, so each functional is made to match one measured line of each element, which no shift depends on: Hf 4f7/2 at 14.2 eV from the Fermi level in hafnium (as given by the X-Ray Data Booklet); N 1s at 405.52 eV in NH3 gas (as given by Jana and Herbert, 2023); C 1s at 290.84 eV in CH4 gas (as given by Wang and Chong, 2025); Ru 3d5/2 at 280 eV from the Fermi level in ruthenium (as given by the X-Ray Data Booklet).", "known_errors": "Our lab check was on faces of metals, clean and with atoms or small molecules. r²SCAN missed 19 measured shifts of the substrate's own top atoms by 0.07 eV on average, or 20% of their mean size (RPBE by 0.06 eV and PBEsol by 0.06 eV), and by 0.1 at most, and had the right sign in 15 of the 15 of 0.2 eV or more. It missed 34 binding energies by 0.20 eV on average, or 0.05% (RPBE by 0.26 eV and PBEsol by 0.27 eV), and by 0.7 at most. In a change of those from one species or surface to another it missed by 0.29 eV, or 23% of the changes' mean size. That met our own marks. It had no case like this one, with such a species on this sort of substrate, so these values' errors may be larger. A transition metal's own line in a compound is less sure: r²SCAN missed 6 measured shifts of Ti, Cr, Fe and Co between gases by 0.45 eV on average, or 18% (HSE06 by 0.30 eV). The scale of Hf is set in a metallic crystal, and carries over to other materials less well. On such scales r²SCAN's binding energies of gases were off from measurements by -0.1 to +0.1 eV for Sn, -1.2 to -0.3 eV for Ti, -1.1 to -0.3 eV for Cr, +0.3 to +0.4 eV for Fe and +0.2 to +0.9 eV for Co (at most 0.3%), and no other element was tested. A distance between such a line and another element's has that error too, and shifts between like compounds should be surer. On the molecules by which we chose the PAW files, r²SCAN's shifts differed on average from those of all-electron PySCF, whose whole core relaxes, by 0.04 eV for Hf (2%; 3 molecules; 0.25 eV in the final-state part alone), 0.04 eV for N (1%; 8 molecules; 0.02 eV in the final-state part alone), 0.05 eV for C (1%; 10 molecules; 0.03 eV in the final-state part alone) and 0.34 eV for Ru (5%; 3 molecules; 0.07 eV in the final-state part alone). In tests on Al, Cu or Ru, a line moved by 0.02 eV on average and 0.07 at most with the holes twice as far apart, at the same coverage (6 holes, in PBEsol); by 0.01 eV on average and 0.02 at most with a finer k-mesh (6 holes, in PBEsol); by 0.04 eV on average and 0.14 at most with a cutoff of 600 eV and exact projectors (6 holes, in r²SCAN). At the top of a tall species the holes' distance moved one by 0.11 eV. No thicker slab of a metal was tested. No shift of a surface species from a free molecule was checked against measurements, and such a one also has the error of the face's vacuum level. The lines are for this coverage, and include the field of the species in the other cells. In three PBEsol tests outside metals, a quarter of the coverage moved a line by 0.14 to 0.37 eV, or 14 to 27% of the species' change to the vacuum level. A line also depends on its structure: bonds 0.02 Å shorter moved one molecule's Hf 4f by 0.22 eV.", "substrate": {"about": "Its own lines are of a hole in a supercell of 96 atoms of the bulk crystal, at the slab's calculated lattice. The scales' crystals have lattices of their own, so even a pure metal's line can differ a little from the one that sets its scale.", "binding_energy_eV": {"Ru 3d5/2": {"r²SCAN": 279.99, "RPBE": 280.0, "PBEsol": 279.99}}, "clean_face's_work_function_eV": {"r²SCAN": 5.0, "RPBE": 4.84, "PBEsol": 5.03}, "work_function_with_the_species_in_r²SCAN_eV": 4.06}, "lines": [{"line": "Hf 4f7/2", "atom": "Hf1", "which_is": "Hf in Hf(NMe2)4 (which has no bond to the surface), bonded to 4 N", "atoms_like_it_with_itself": 1, "bond_lengths_ang": {"N": [2.04, 2.04, 2.06, 2.07]}, "height_over_the_clean_face's_outermost_heavy_atom_ang": 3.7, "doubt": "The hole draws much of an electron from the slab, although its species has no bond to the surface. That state may be weak in a spectrum, whose main line would then lie higher.", "binding_energy_eV": {"r²SCAN": 15.07, "RPBE": 14.98, "PBEsol": 14.84}, "shifts": [{"from": "free Hf(NMe2)4's Hf bonded to 4 N", "eV": {"r²SCAN": -0.12, "RPBE": -0.19, "PBEsol": -0.05}, "initial-state_part_in_r²SCAN_eV": 1.45, "final-state_part_in_r²SCAN_eV": -1.57}], "in_r²SCAN": {"bader_charge_without_and_with_the_hole_e": [2.32, 2.3], "species'_gain_of_bader_electrons_with_the_hole": 0.5, "correction_for_the_hole's_images_already_included_eV": -0.11}}, {"line": "N 1s", "atom": "N2", "which_is": "N in Hf(NMe2)4 (which has no bond to the surface), bonded to 2 C and Hf", "atoms_like_it_with_itself": 1, "bond_lengths_ang": {"C": [1.44, 1.45], "Hf": [2.04]}, "height_over_the_clean_face's_outermost_heavy_atom_ang": 5.8, "doubt": "With a hole in every cell the work function is under 2 eV, so the species probably draws too many electrons. In one such test, putting the holes twice as far apart cut those by 30%, and the line by 0.11 eV. The hole draws much of an electron from the slab, although its species has no bond to the surface. That state may be weak in a spectrum, whose main line would then lie higher.", "binding_energy_eV": {"r²SCAN": 397.53, "RPBE": 397.66, "PBEsol": 397.76}, "shifts": [{"from": "free Hf(NMe2)4's N bonded to 2 C and Hf", "eV": {"r²SCAN": -0.43, "RPBE": -0.4, "PBEsol": -0.34}, "initial-state_part_in_r²SCAN_eV": 0.99, "final-state_part_in_r²SCAN_eV": -1.42}], "in_r²SCAN": {"bader_charge_without_and_with_the_hole_e": [-1.29, -1.19], "species'_gain_of_bader_electrons_with_the_hole": 0.46, "correction_for_the_hole's_images_already_included_eV": -0.4}}, {"line": "N 1s", "atom": "N3", "which_is": "N in Hf(NMe2)4 (which has no bond to the surface), bonded to 2 C and Hf", "atoms_like_it_with_itself": 3, "bond_lengths_ang": {"C": [1.45, 1.45], "Hf": [2.07]}, "height_over_the_clean_face's_outermost_heavy_atom_ang": 3.4, "doubt": "The hole draws much of an electron from the slab, although its species has no bond to the surface. That state may be weak in a spectrum, whose main line would then lie higher.", "binding_energy_eV": {"r²SCAN": 397.32, "RPBE": 397.38, "PBEsol": 397.55}, "shifts": [{"from": "free Hf(NMe2)4's N bonded to 2 C and Hf", "eV": {"r²SCAN": -0.63, "RPBE": -0.68, "PBEsol": -0.55}, "initial-state_part_in_r²SCAN_eV": 1.35, "final-state_part_in_r²SCAN_eV": -1.98}], "in_r²SCAN": {"bader_charge_without_and_with_the_hole_e": [-1.28, -1.2], "species'_gain_of_bader_electrons_with_the_hole": 0.44, "range_of_the_like_atoms'_initial-state_shifts_from_this_one_eV": [-0.01, 0.06], "correction_for_the_hole's_images_already_included_eV": -0.08}}, {"line": "C 1s", "atom": "C4", "which_is": "C in Hf(NMe2)4 (which has no bond to the surface), bonded to 3 H and N", "atoms_like_it_with_itself": 8, "bond_lengths_ang": {"H": [1.09, 1.1, 1.1], "N": [1.44]}, "height_over_the_clean_face's_outermost_heavy_atom_ang": 3.6, "doubt": "The hole draws much of an electron from the slab, although its species has no bond to the surface. That state may be weak in a spectrum, whose main line would then lie higher.", "binding_energy_eV": {"r²SCAN": 285.08, "RPBE": 285.11, "PBEsol": 285.09}, "shifts": [{"from": "free Hf(NMe2)4's C bonded to 3 H and N (the mean of 8 such atoms, at 290.92 eV in r²SCAN, which lie from 290.85 to 290.98)", "eV": {"r²SCAN": -0.84, "RPBE": -0.9, "PBEsol": -0.77}, "initial-state_part_in_r²SCAN_eV": 0.97, "final-state_part_in_r²SCAN_eV": -1.81}], "in_r²SCAN": {"bader_charge_without_and_with_the_hole_e": [0.38, -0.75], "species'_gain_of_bader_electrons_with_the_hole": 0.42, "range_of_the_like_atoms'_initial-state_shifts_from_this_one_eV": [-0.13, 0.17], "correction_for_the_hole's_images_already_included_eV": -0.07}}], "agreement_of_the_functionals": {"shifts_whose_sign_they_agree_on": 3, "shifts_whose_sign_they_disagree_on": 0, "other_shifts_within_0.1_eV_of_zero_in_one_or_more": 1, "their_mean_span": "0.12 eV, or 24% of the shifts' mean size"}, "structure": {"about": "In Å, with z along the outward normal. The atoms with lines are numbered, and the rest of the species and the slab's nearest atoms follow.", "cell_ang": [[10.788, 0.0, 0.0], [-5.394, 9.343, 0.0], [0.0, 0.0, 24.0]], "atoms": ["Hf1 0.00 0.00 0.00", "N2 -0.04 -0.02 2.04", "N3 1.83 -0.91 -0.31", "C4 -1.91 -2.60 -0.18", "C -2.87 -0.44 0.04", "N -1.67 -1.18 -0.28", "H -3.66 -0.61 -0.71", "H -3.27 -0.72 1.02", "H -2.68 0.64 0.06", "H -2.19 -2.89 0.84", "H -1.04 -3.18 -0.49", "H -2.74 -2.90 -0.84", "C 1.12 2.71 0.09", "N -0.13 2.03 -0.16", "C -1.23 2.97 -0.14", "H 1.08 3.31 1.01", "H 1.95 2.00 0.20", "H 1.39 3.38 -0.74", "H -2.17 2.50 -0.44", "H -1.05 3.80 -0.83", "H -1.36 3.40 0.87", "C -0.04 -1.30 2.72", "C -0.09 1.07 2.98", "H -0.02 -2.13 2.02", "H -0.94 -1.42 3.35", "H 0.83 -1.41 3.39", "H -0.13 2.03 2.47", "H -0.99 1.00 3.62", "H 0.78 1.08 3.66", "C 1.86 -2.34 -0.06", "C 3.16 -0.37 -0.16", "H 0.86 -2.78 -0.15", "H 2.49 -2.86 -0.80", "H 2.25 -2.57 0.94", "H 3.22 0.66 -0.53", "H 3.49 -0.39 0.89", "H 3.89 -0.95 -0.75", "H 8.12 -1.61 -2.73", "H 5.46 -6.27 -2.73", "H 2.77 -1.62 -2.73", "H 9.50 -8.60 -2.73", "H -1.28 -3.95 -2.73", "H 2.74 -6.28 -2.73", "H 8.16 -6.28 -2.71", "H 6.80 0.74 -2.71", "H 1.40 -3.95 -2.71", "H 4.11 -3.93 -2.71", "H 6.78 -3.95 -2.71", "H 5.46 -1.62 -2.71", "H 6.82 -8.58 -2.70", "H 0.05 -1.65 -2.70", "Ru 8.14 -3.17 -3.75", "Ru 4.10 -5.49 -3.75", "H -1.32 0.75 -2.69", "Ru 2.75 -3.16 -3.75", "Ru 4.10 -0.83 -3.75", "Ru 6.80 -5.50 -3.75", "Ru 6.79 -0.83 -3.75", "Ru 8.15 -7.83 -3.74", "Ru 1.40 -0.83 -3.71", "Ru 0.05 -3.17 -3.74"]}, "run_times": ["the ground state of a slab in VASP, in PBEsol and then RPBE and then r²SCAN (117 atoms): 1,814 s on 16 vCPUs (AMD EPYC).", "a core hole of a slab in VASP, in PBEsol and then RPBE and then r²SCAN, 4 runs (117 atoms): 998 to 3,249 s each on 16 vCPUs (AMD EPYC, Intel Xeon)."]}